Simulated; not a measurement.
{"material": "Cu(111) on SiO₂(0001) (quartz structure)", "family": "metal films on oxides and halides", "design": {"metal": "Cu(111)", "substrate": "SiO2(0001)"}, "interface": "Cu(111) on SiO₂(0001) (quartz structure)", "metal_structure": "fcc", "model": "A clean film on a clean face, at 0 K. It is strained to a common cell with at least six of its atoms to a layer, and never to a smaller one or a multiple of that, even where the two lattices match, so it usually meets the face at many different sites. The work of adhesion is the work to part them, or twice the metal's surface energy if that is less. The contact angle follows from it by the Young–Dupré equation.", "method": "r²SCAN+rVV10 with PAW, in the DFT code. The learned potential PET-MAD searched for the face's reconstruction and the film's placing, and DFT relaxed the lowest that it found, with the ceramic's lower half held and the film's outer layers rigid. There is no dipole correction. Each material's crystal, the ceramic's surface energy and the metal's were calculated once beforehand, and aren't among this design's timed runs. The crystals are from the DFT code, and a surface energy whose method isn't given above is from the DFT code.", "check_against_measurements": {"summary": "The work of adhesion was compared with published wetting, mostly read at second hand (Harding 1970, Ogino 1973, Li 1992, Gladkikh 2015, and others). Nearly all is of liquid drops, whose works were divided by 0.78, the median ratio of the liquids' measured tensions to the calculated surface energies. On 46 pairs, changes were 0.73 J/m² off, against 0.84 for predicting none, but changes of substrate alone were no better than predicting none, and Fe, Co and Ni on silica came out about 1 J/m² too low. So the least change is supported only for a change of metal. A single contact angle, fitted to all pairs, does better, at 0.60. Pairs that reacted in the laboratory were left out, though some are allowed here, such as Ti on MgO. The angle was not scored, and the height and the barrier are unchecked. Three pairs that were found later, on Y₂O₃ and BaTiO₃, were missed by 0.4 to 0.6 J/m², and leave those figures nearly as they are. Only 16 of the listed crystals were compared, so the rest are unchecked, as are films of Sb, Bi and compounds.", "properties": {"work of adhesion": {"bar": "missed, with an error in a change of 0.73 J/m² where at most 0.45 was allowed, and 73% of signs right where 80% were needed", "least_change_taken_as_resolved": "0.8 J/m²"}}, "failed": {"a work of adhesion's change between two substrates": "an error in a change of 0.68 J/m², against a bar of 0.45 and 0.60 for predicting no change"}}, "work_of_adhesion_J_per_m2": 0.32, "work_to_part_J_per_m2": 0.32, "work_to_part_before_sides_relax_J_per_m2": 0.32, "work_to_part_by_PET_MAD_J_per_m2": 0.15, "given_back_as_sides_relax_J_per_m2": {"film": 0.0, "ceramic": 0.0}, "contact_angle_degrees": 146, "metal_surface_energy_J_per_m2": 1.85, "ceramic_surface_energy_mean_of_both_faces_J_per_m2": 0.79, "first_layer_above_highest_ceramic_atom_angstrom": 3.05, "first_layer_to_nearest_ceramic_atom": {"Cu–O": {"least_angstrom": 3.07, "mean_angstrom": 3.34, "film_atoms": 22, "film_atoms_near_the_least": 15, "near_means_within_angstrom": 0.35}, "Cu–Si": {"least_angstrom": 3.78, "mean_angstrom": 4.0, "film_atoms": 22, "film_atoms_near_the_least": 16, "near_means_within_angstrom": 0.35}}, "in_the_top_angstrom_of_a_cell_of_the_bare_face": "3 O and 2 Si", "area_angstrom2": 123.4, "film_principal_strains": [0.0627, -0.0389], "angle_as_laid_between_film_shortest_in_plane_bond_and_face_shortest_repeat_degrees": 0.0, "k_mesh": [5, 1, 1], "electron_barrier_with_HSE06_edges_eV": 2.5, "ceramic_HSE06_gap_on_its_mesh_eV": 7.91, "barrier_range_over_the_middle_atoms_eV": 0.12, "barrier_definition": "The bulk's HSE06 conduction edge, lined up on the electrostatic potential at the slab's middle atoms, less the slab's r²SCAN+rVV10 Fermi level. The range is the span of those atoms' line-ups. That span is between single sites of a thin, relaxed slab, and isn't the mean's error. In 173 test designs the innermost atoms alone moved the mean by at most about 0.25 eV.", "structure_relaxed_by_PET_MAD": {"cell_angstrom": [[-2.436, 4.22, 0.0], [-21.928, -12.66, 0.0], [0.0, 0.0, 33.692]], "elements": ["O", "O", "O", "O", "O", "O", "Si", "Si", "Si", "Si", "Si", "Si", "O", "O", "O", "O", "O", "O", "O", "O", "O", "O", "O", "O", "Si", "Si", "Si", "Si", "Si", "Si", "O", "O", "O", "O", "O", "O", "O", "O", "O", "O", "O", "O", "Si", "Si", "Si", "Si", "Si", "Si", "O", "O", "O", "O", "O", "O", "O", "O", "O", "O", "O", "O", "Si", "Si", "Si", "Si", "Si", "Si", "O", "O", "O", "O", "O", "O", "O", "O", "O", "O", "O", "O", "Si", "Si", "Si", "Si", "Si", "Si", "O", "O", "O", "O", "O", "O", "O", "O", "O", "O", "O", "O", "Si", "Si", "Si", "Si", "Si", "Si", "O", "O", "O", "O", "O", "O", "O", "O", "O", "O", "O", "O", "Si", "Si", "Si", "Si", "Si", "Si", "O", "O", "O", "O", "O", "O", "O", "O", "O", "O", "O", "O", "Si", "Si", "Si", "Si", "Si", "Si", "O", "O", "O", "O", "O", "O", "O", "O", "O", "O", "O", "O", "Si", "Si", "Si", "Si", "Si", "Si", "O", "O", "O", "O", "O", "O", "Cu", "Cu", "Cu", "Cu", "Cu", "Cu", "Cu", "Cu", "Cu", "Cu", "Cu", "Cu", "Cu", "Cu", "Cu", "Cu", "Cu", "Cu", "Cu", "Cu", "Cu", "Cu", "Cu", "Cu", "Cu", "Cu", "Cu", "Cu", "Cu", "Cu", "Cu", "Cu", "Cu", "Cu", "Cu", "Cu", "Cu", "Cu", "Cu", "Cu", "Cu", "Cu", "Cu", "Cu", "Cu", "Cu", "Cu", "Cu", "Cu", "Cu", "Cu", "Cu", "Cu", "Cu", "Cu", "Cu", "Cu", "Cu", "Cu", "Cu", "Cu", "Cu", "Cu", "Cu", "Cu", "Cu", "Cu", "Cu", "Cu", "Cu", "Cu", "Cu", "Cu", "Cu", "Cu", "Cu", "Cu", "Cu", "Cu", "Cu", "Cu", "Cu", "Cu", "Cu", "Cu", "Cu", "Cu", "Cu"], "positions_angstrom": [[-17.644, -6.153, 5.584], [-20.081, -10.373, 5.584], [-10.335, -1.933, 5.584], [-12.771, -6.153, 5.584], [-3.026, 2.287, 5.584], [-5.462, -1.933, 5.584], [-15.798, -8.987, 6.124], [-20.67, -8.987, 6.124], [-8.488, -4.767, 6.124], [-13.361, -4.767, 6.124], [-1.179, -0.547, 6.124], [-6.052, -0.547, 6.124], [-19.707, -7.763, 5.731], [-22.144, -11.983, 5.731], [-12.398, -3.543, 5.731], [-14.834, -7.763, 5.731], [-5.089, 0.677, 5.731], [-7.525, -3.543, 5.731], [-17.26, -8.72, 5.5], [-22.133, -8.72, 5.5], [-9.951, -4.5, 5.5], [-14.824, -4.5, 5.5], [-2.642, -0.28, 5.5], [-7.515, -0.28, 5.5], [-18.173, -7.563, 6.151], [-20.609, -11.783, 6.151], [-10.864, -3.343, 6.151], [-13.3, -7.563, 6.151], [-3.554, 0.877, 6.151], [-5.991, -3.343, 6.151], [-15.942, -9.103, 7.738], [-20.815, -9.103, 7.738], [-8.633, -4.883, 7.738], [-13.506, -4.883, 7.738], [-1.324, -0.663, 7.738], [-6.196, -0.663, 7.738], [-18.041, -7.615, 7.778], [-22.914, -7.615, 7.778], [-10.732, -3.395, 7.778], [-15.604, -3.395, 7.778], [-3.422, 0.825, 7.778], [-8.295, 0.825, 7.778], [-17.121, -8.571, 8.711], [-21.994, -8.571, 8.711], [-9.812, -4.351, 8.711], [-14.684, -4.351, 8.711], [-2.503, -0.132, 8.711], [-7.375, -0.132, 8.711], [-18.084, -9.734, 9.27], [-22.957, -9.734, 9.27], [-10.775, -5.514, 9.27], [-15.648, -5.514, 9.27], [-3.466, -1.294, 9.27], [-8.338, -1.294, 9.27], [-16.415, -7.883, 9.984], [-21.288, -7.883, 9.984], [-9.106, -3.663, 9.984], [-13.979, -3.663, 9.984], [-1.797, 0.557, 9.984], [-6.67, 0.557, 9.984], [-15.756, -6.518, 10.525], [-20.629, -6.518, 10.525], [-8.447, -2.298, 10.525], [-13.32, -2.298, 10.525], [-1.138, 1.922, 10.525], [-6.011, 1.922, 10.525], [-19.15, -6.737, 11.128], [-21.586, -10.957, 11.128], [-11.841, -2.517, 11.128], [-14.277, -6.737, 11.128], [-4.532, 1.703, 11.128], [-6.968, -2.517, 11.128], [-16.706, -5.953, 11.708], [-19.142, -10.173, 11.708], [-9.397, -1.733, 11.708], [-11.833, -5.953, 11.708], [-2.087, 2.487, 11.708], [-4.524, -1.733, 11.708], [-18.186, -6.179, 12.306], [-20.622, -10.398, 12.306], [-10.876, -1.959, 12.306], [-13.313, -6.179, 12.306], [-3.567, 2.261, 12.306], [-6.004, -1.959, 12.306], [-16.25, -9.005, 12.955], [-21.115, -8.999, 12.949], [-8.942, -4.782, 12.946], [-13.819, -4.786, 12.953], [-1.622, -0.556, 12.942], [-6.499, -0.557, 12.941], [-18.168, -7.292, 13.494], [-20.607, -11.512, 13.492], [-10.865, -3.073, 13.492], [-13.298, -7.292, 13.494], [-3.557, 1.146, 13.489], [-5.995, -3.075, 13.488], [-17.23, -8.445, 14.106], [-22.102, -8.447, 14.097], [-9.928, -4.231, 14.096], [-14.798, -4.228, 14.105], [-2.615, -0.011, 14.089], [-7.491, -0.013, 14.088], [-18.088, -9.68, 14.7], [-22.952, -9.694, 14.672], [-10.78, -5.472, 14.682], [-15.656, -5.458, 14.704], [-3.46, -1.266, 14.652], [-8.337, -1.266, 14.658], [-16.435, -7.837, 15.384], [-21.316, -7.838, 15.38], [-9.134, -3.63, 15.375], [-13.998, -3.624, 15.38], [-1.833, 0.596, 15.373], [-6.707, 0.591, 15.372], [-15.914, -6.43, 15.947], [-20.795, -6.429, 15.941], [-8.59, -2.222, 15.913], [-13.466, -2.217, 15.931], [-1.301, 2.005, 15.919], [-6.163, 1.999, 15.906], [-19.529, -6.754, 16.919], [-21.961, -10.986, 16.892], [-12.187, -2.548, 16.891], [-14.642, -6.754, 16.919], [-4.89, 1.66, 16.868], [-7.312, -2.56, 16.87], [-16.964, -5.698, 16.957], [-19.411, -9.91, 16.942], [-9.624, -1.459, 16.914], [-12.071, -5.693, 16.941], [-2.345, 2.765, 16.911], [-4.761, -1.45, 16.9], [-19.417, -6.842, 18.53], [-21.858, -11.071, 18.503], [-12.06, -2.625, 18.502], [-14.517, -6.838, 18.529], [-4.783, 1.585, 18.48], [-7.194, -2.634, 18.481], [-20.868, -6.609, 19.213], [-1.388, 1.814, 19.173], [-13.505, -2.396, 19.195], [-15.962, -6.602, 19.224], [-6.239, 1.805, 19.152], [-8.646, -2.414, 19.161], [-18.843, -8.275, 18.974], [-23.702, -8.275, 18.952], [-11.481, -4.053, 18.962], [-16.389, -4.053, 18.981], [-4.182, 0.166, 18.94], [-9.034, 0.166, 18.945], [-19.404, -9.719, 18.542], [-2.341, 2.944, 18.511], [-12.044, -5.501, 18.54], [-16.946, -5.501, 18.556], [-4.75, -1.275, 18.5], [-9.602, -1.278, 18.514], [-20.899, -9.916, 19.097], [-3.839, 2.758, 19.06], [-13.533, -5.698, 19.111], [-18.437, -5.703, 19.122], [-6.246, -1.46, 19.054], [-11.095, -1.466, 19.076], [-10.182, -2.011, 22.09], [-11.398, 0.097, 22.097], [-12.843, -2.019, 22.076], [-14.279, -4.123, 22.099], [-14.042, 0.101, 22.08], [-15.495, -2.008, 22.082], [-16.909, -4.128, 22.092], [-18.356, -6.238, 22.077], [-18.151, -2.033, 22.056], [-19.582, -4.135, 22.099], [-21.008, -6.266, 22.057], [-22.457, -8.363, 22.094], [-22.213, -4.145, 22.098], [-23.658, -6.243, 22.084], [-25.099, -8.364, 22.099], [-26.544, -10.458, 22.093], [-26.32, -6.26, 22.078], [-27.78, -8.357, 22.081], [-29.215, -10.467, 22.09], [-8.735, 0.096, 22.08], [-30.431, -8.354, 22.099], [-9.952, 2.206, 22.092], [-8.852, -1.438, 24.103], [-10.069, 0.671, 24.104], [-11.517, -1.438, 24.1], [-12.949, -3.545, 24.102], [-12.73, 0.676, 24.106], [-14.17, -1.434, 24.1], [-15.604, -3.539, 24.109], [-17.04, -5.657, 24.098], [-16.835, -1.438, 24.096], [-18.259, -3.546, 24.102], [-19.703, -5.662, 24.097], [-21.133, -7.774, 24.1], [-20.912, -3.543, 24.109], [-22.346, -5.664, 24.1], [-23.789, -7.772, 24.107], [-25.226, -9.886, 24.105], [-25.009, -5.667, 24.101], [-26.454, -7.778, 24.1], [-27.892, -9.885, 24.102], [-29.339, -11.994, 24.103], [-29.109, -7.773, 24.106], [-30.554, -9.883, 24.105], [-7.528, -0.859, 26.136], [-8.746, 1.251, 26.136], [-10.186, -0.859, 26.136], [-11.625, -2.969, 26.136], [-11.404, 1.251, 26.136], [-12.844, -0.859, 26.136], [-14.283, -2.969, 26.136], [-15.723, -5.079, 26.136], [-15.501, -0.859, 26.136], [-16.941, -2.969, 26.136], [-18.381, -5.079, 26.136], [-19.82, -7.189, 26.136], [-19.599, -2.969, 26.136], [-21.039, -5.079, 26.136], [-22.478, -7.189, 26.136], [-23.918, -9.299, 26.136], [-23.696, -5.079, 26.136], [-25.136, -7.189, 26.136], [-26.576, -9.299, 26.136], [-28.016, -11.409, 26.136], [-27.794, -7.189, 26.136], [-29.234, -9.299, 26.136], [-10.26, -2.265, 28.192], [-11.478, -0.155, 28.192], [-12.917, -2.265, 28.192], [-14.357, -4.375, 28.192], [-14.136, -0.155, 28.192], [-15.575, -2.265, 28.192], [-17.015, -4.375, 28.192], [-18.455, -6.485, 28.192], [-18.233, -2.265, 28.192], [-19.673, -4.375, 28.192], [-21.112, -6.485, 28.192], [-22.552, -8.595, 28.192], [-22.331, -4.375, 28.192], [-23.77, -6.485, 28.192], [-25.21, -8.595, 28.192], [-26.65, -10.705, 28.192], [-26.428, -6.485, 28.192], [-27.868, -8.595, 28.192], [-29.308, -10.705, 28.192], [-8.82, -0.155, 28.192], [-30.526, -8.595, 28.192], [-10.038, 1.955, 28.192]]}, "structure_relaxed_by_DFT": {"cell_angstrom": [[-2.436, 4.22, 0.0], [-21.928, -12.66, 0.0], [0.0, 0.0, 33.692]], "elements": ["O", "O", "O", "O", "O", "O", "Si", "Si", "Si", "Si", "Si", "Si", "O", "O", "O", "O", "O", "O", "O", "O", "O", "O", "O", "O", "Si", "Si", "Si", "Si", "Si", "Si", "O", "O", "O", "O", "O", "O", "O", "O", "O", "O", "O", "O", "Si", "Si", "Si", "Si", "Si", "Si", "O", "O", "O", "O", "O", "O", "O", "O", "O", "O", "O", "O", "Si", "Si", "Si", "Si", "Si", "Si", "O", "O", "O", "O", "O", "O", "O", "O", "O", "O", "O", "O", "Si", "Si", "Si", "Si", "Si", "Si", "O", "O", "O", "O", "O", "O", "O", "O", "O", "O", "O", "O", "Si", "Si", "Si", "Si", "Si", "Si", "O", "O", "O", "O", "O", "O", "O", "O", "O", "O", "O", "O", "Si", "Si", "Si", "Si", "Si", "Si", "O", "O", "O", "O", "O", "O", "O", "O", "O", "O", "O", "O", "Si", "Si", "Si", "Si", "Si", "Si", "O", "O", "O", "O", "O", "O", "O", "O", "O", "O", "O", "O", "Si", "Si", "Si", "Si", "Si", "Si", "O", "O", "O", "O", "O", "O", "Cu", "Cu", "Cu", "Cu", "Cu", "Cu", "Cu", "Cu", "Cu", "Cu", "Cu", "Cu", "Cu", "Cu", "Cu", "Cu", "Cu", "Cu", "Cu", "Cu", "Cu", "Cu", "Cu", "Cu", "Cu", "Cu", "Cu", "Cu", "Cu", "Cu", "Cu", "Cu", "Cu", "Cu", "Cu", "Cu", "Cu", "Cu", "Cu", "Cu", "Cu", "Cu", "Cu", "Cu", "Cu", "Cu", "Cu", "Cu", "Cu", "Cu", "Cu", "Cu", "Cu", "Cu", "Cu", "Cu", "Cu", "Cu", "Cu", "Cu", "Cu", "Cu", "Cu", "Cu", "Cu", "Cu", "Cu", "Cu", "Cu", "Cu", "Cu", "Cu", "Cu", "Cu", "Cu", "Cu", "Cu", "Cu", "Cu", "Cu", "Cu", "Cu", "Cu", "Cu", "Cu", "Cu", "Cu", "Cu"], "positions_angstrom": [[-17.644, -6.153, 5.584], [-20.081, -10.373, 5.584], [-10.335, -1.933, 5.584], [-12.771, -6.153, 5.584], [-3.026, 2.287, 5.584], [-5.462, -1.933, 5.584], [-15.798, -8.987, 6.124], [-20.67, -8.987, 6.124], [-8.488, -4.767, 6.124], [-13.361, -4.767, 6.124], [-1.179, -0.547, 6.124], [-6.052, -0.547, 6.124], [-19.707, -7.763, 5.731], [-22.144, -11.983, 5.731], [-12.398, -3.543, 5.731], [-14.834, -7.763, 5.731], [-5.089, 0.677, 5.731], [-7.525, -3.543, 5.731], [-17.26, -8.72, 5.5], [-22.133, -8.72, 5.5], [-9.951, -4.5, 5.5], [-14.824, -4.5, 5.5], [-2.642, -0.28, 5.5], [-7.515, -0.28, 5.5], [-18.173, -7.563, 6.151], [-20.609, -11.783, 6.151], [-10.864, -3.343, 6.151], [-13.3, -7.563, 6.151], [-3.554, 0.877, 6.151], [-5.991, -3.343, 6.151], [-15.942, -9.103, 7.738], [-20.815, -9.103, 7.738], [-8.633, -4.883, 7.738], [-13.506, -4.883, 7.738], [-1.324, -0.663, 7.738], [-6.196, -0.663, 7.738], [-18.041, -7.615, 7.778], [-22.914, -7.615, 7.778], [-10.732, -3.395, 7.778], [-15.604, -3.395, 7.778], [-3.422, 0.825, 7.778], [-8.295, 0.825, 7.778], [-17.121, -8.571, 8.711], [-21.994, -8.571, 8.711], [-9.812, -4.351, 8.711], [-14.684, -4.351, 8.711], [-2.503, -0.132, 8.711], [-7.375, -0.132, 8.711], [-18.084, -9.734, 9.27], [-22.957, -9.734, 9.27], [-10.775, -5.514, 9.27], [-15.648, -5.514, 9.27], [-3.466, -1.294, 9.27], [-8.338, -1.294, 9.27], [-16.415, -7.883, 9.984], [-21.288, -7.883, 9.984], [-9.106, -3.663, 9.984], [-13.979, -3.663, 9.984], [-1.797, 0.557, 9.984], [-6.67, 0.557, 9.984], [-15.756, -6.518, 10.525], [-20.629, -6.518, 10.525], [-8.447, -2.298, 10.525], [-13.32, -2.298, 10.525], [-1.138, 1.922, 10.525], [-6.011, 1.922, 10.525], [-19.15, -6.737, 11.128], [-21.586, -10.957, 11.128], [-11.841, -2.517, 11.128], [-14.277, -6.737, 11.128], [-4.532, 1.703, 11.128], [-6.968, -2.517, 11.128], [-16.706, -5.953, 11.708], [-19.142, -10.173, 11.708], [-9.397, -1.733, 11.708], [-11.833, -5.953, 11.708], [-2.087, 2.487, 11.708], [-4.524, -1.733, 11.708], [-18.186, -6.179, 12.306], [-20.622, -10.398, 12.306], [-10.876, -1.959, 12.306], [-13.313, -6.179, 12.306], [-3.567, 2.261, 12.306], [-6.004, -1.959, 12.306], [-16.244, -8.993, 12.928], [-21.114, -8.99, 12.926], [-8.936, -4.772, 12.925], [-13.809, -4.774, 12.928], [-1.622, -0.549, 12.923], [-6.496, -0.55, 12.922], [-18.178, -7.301, 13.476], [-20.615, -11.522, 13.475], [-10.871, -3.082, 13.475], [-13.306, -7.302, 13.476], [-3.562, 1.138, 13.474], [-5.999, -3.083, 13.474], [-17.239, -8.459, 14.089], [-22.112, -8.46, 14.086], [-9.932, -4.241, 14.085], [-14.804, -4.24, 14.089], [-2.622, -0.021, 14.082], [-7.496, -0.022, 14.082], [-18.089, -9.72, 14.623], [-22.959, -9.725, 14.611], [-10.78, -5.505, 14.616], [-15.654, -5.5, 14.625], [-3.466, -1.29, 14.603], [-8.341, -1.29, 14.605], [-16.449, -7.854, 15.359], [-21.325, -7.854, 15.358], [-9.143, -3.639, 15.355], [-14.012, -3.637, 15.358], [-1.837, 0.583, 15.355], [-6.71, 0.58, 15.354], [-15.908, -6.44, 15.906], [-20.785, -6.439, 15.903], [-8.593, -2.225, 15.891], [-13.467, -2.222, 15.9], [-1.292, 1.999, 15.894], [-6.16, 1.996, 15.888], [-19.499, -6.757, 16.839], [-21.933, -10.981, 16.827], [-12.176, -2.544, 16.828], [-14.62, -6.758, 16.839], [-4.871, 1.672, 16.817], [-7.302, -2.549, 16.817], [-16.951, -5.674, 16.879], [-19.392, -9.89, 16.872], [-9.628, -1.446, 16.86], [-12.069, -5.672, 16.873], [-2.333, 2.775, 16.859], [-4.76, -1.443, 16.853], [-19.387, -6.837, 18.463], [-21.825, -11.061, 18.452], [-12.057, -2.619, 18.452], [-14.503, -6.836, 18.463], [-4.762, 1.596, 18.441], [-7.187, -2.623, 18.442], [-20.85, -6.626, 19.11], [-1.363, 1.807, 19.094], [-13.518, -2.409, 19.104], [-15.963, -6.624, 19.115], [-6.227, 1.802, 19.083], [-8.65, -2.416, 19.088], [-18.791, -8.266, 18.884], [-23.659, -8.266, 18.874], [-11.46, -4.045, 18.88], [-16.346, -4.045, 18.886], [-4.154, 0.174, 18.868], [-9.019, 0.174, 18.871], [-19.374, -9.709, 18.485], [-2.316, 2.952, 18.472], [-12.043, -5.49, 18.485], [-16.928, -5.49, 18.491], [-4.74, -1.268, 18.466], [-9.604, -1.269, 18.473], [-20.876, -9.888, 19.012], [-3.819, 2.776, 18.997], [-13.543, -5.67, 19.018], [-18.429, -5.671, 19.023], [-6.242, -1.442, 18.993], [-11.104, -1.445, 19.003], [-10.162, -2.037, 22.172], [-11.379, 0.072, 22.161], [-12.823, -2.038, 22.165], [-14.26, -4.148, 22.16], [-14.033, 0.075, 22.166], [-15.476, -2.035, 22.169], [-16.904, -4.148, 22.172], [-18.346, -6.256, 22.168], [-18.134, -2.044, 22.158], [-19.572, -4.152, 22.161], [-21.004, -6.269, 22.157], [-22.45, -8.374, 22.161], [-22.214, -4.153, 22.174], [-23.655, -6.257, 22.17], [-25.096, -8.375, 22.171], [-26.539, -10.477, 22.174], [-26.317, -6.269, 22.164], [-27.768, -8.372, 22.16], [-29.204, -10.483, 22.171], [-8.722, 0.073, 22.162], [-30.42, -8.371, 22.165], [-9.938, 2.184, 22.173], [-8.845, -1.441, 24.176], [-10.065, 0.667, 24.173], [-11.506, -1.442, 24.174], [-12.945, -3.552, 24.172], [-12.72, 0.669, 24.175], [-14.16, -1.44, 24.175], [-15.597, -3.549, 24.176], [-17.036, -5.661, 24.175], [-16.822, -1.442, 24.172], [-18.258, -3.554, 24.172], [-19.697, -5.664, 24.172], [-21.135, -7.776, 24.171], [-20.91, -3.55, 24.176], [-22.347, -5.664, 24.176], [-23.789, -7.772, 24.175], [-25.227, -9.885, 24.177], [-25.01, -5.665, 24.173], [-26.45, -7.777, 24.172], [-27.89, -9.883, 24.175], [-29.332, -11.995, 24.173], [-29.109, -7.774, 24.174], [-30.549, -9.884, 24.176], [-7.537, -0.841, 26.194], [-8.756, 1.269, 26.194], [-10.195, -0.841, 26.194], [-11.635, -2.951, 26.194], [-11.413, 1.269, 26.194], [-12.853, -0.841, 26.194], [-14.293, -2.951, 26.194], [-15.732, -5.061, 26.194], [-15.511, -0.841, 26.194], [-16.951, -2.951, 26.194], [-18.39, -5.061, 26.194], [-19.83, -7.171, 26.194], [-19.609, -2.951, 26.194], [-21.048, -5.061, 26.194], [-22.488, -7.171, 26.194], [-23.928, -9.281, 26.194], [-23.706, -5.061, 26.194], [-25.146, -7.171, 26.194], [-26.586, -9.281, 26.194], [-28.025, -11.391, 26.194], [-27.804, -7.171, 26.194], [-29.243, -9.281, 26.194], [-10.269, -2.248, 28.25], [-11.487, -0.138, 28.25], [-12.927, -2.248, 28.25], [-14.367, -4.358, 28.25], [-14.145, -0.138, 28.25], [-15.585, -2.248, 28.25], [-17.024, -4.358, 28.25], [-18.464, -6.468, 28.25], [-18.243, -2.248, 28.25], [-19.682, -4.358, 28.25], [-21.122, -6.468, 28.25], [-22.562, -8.578, 28.25], [-22.34, -4.358, 28.25], [-23.78, -6.468, 28.25], [-25.22, -8.578, 28.25], [-26.659, -10.687, 28.25], [-26.438, -6.468, 28.25], [-27.878, -8.578, 28.25], [-29.317, -10.687, 28.25], [-8.829, -0.138, 28.25], [-30.535, -8.578, 28.25], [-10.048, 1.972, 28.25]]}, "run_times": ["search of a film's placings with PET-MAD (250 atoms): 166 s on 16 vCPUs (AMD EPYC).", "r²SCAN+rVV10 relaxation of a slab, 5 runs (88 to 250 atoms): 119 to 660 s each on 16 vCPUs (AMD EPYC, Intel Xeon).", "r²SCAN+rVV10 relaxation of a joined cell (250 atoms): 404 s on 32 vCPUs (AMD EPYC).", "r²SCAN+rVV10 relaxation of a bare slab, 2 runs (162 atoms): 181 to 260 s each on 16 vCPUs (AMD EPYC, Intel Xeon).", "r²SCAN+rVV10 relaxation of a bare film in the DFT code, 2 runs (88 atoms): 157 to 181 s each on 16 vCPUs (AMD EPYC).", "r²SCAN+rVV10 single point of a crystal (9 atoms): 11 s on 16 vCPUs (Intel Xeon).", "HSE06 single point of a crystal (9 atoms): 10 s on 16 vCPUs (AMD EPYC).", "r²SCAN+rVV10 single point of a joined cell (250 atoms): 120 s on 32 vCPUs (AMD EPYC)."]}